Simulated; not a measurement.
{"formula": "Nb5Ge3C", "space_group": "P6_3/mcm", "property": "electric field gradients and quadrupole couplings", "method": {"name": "r²SCAN", "program": "dft", "known_error": "In our tests on 74 crystals, 83 quadrupole couplings of various elements lay typically 10% from the measured ones, and within 25% four times in five, though small ones can be far off."}, "notes": ["The gradients are for atoms at rest. Vzz is the tensor's principal value of largest size. A coupling is the size of eQVzz/h, for the isotope's tabulated quadrupole moment Q (Stone, IAEA, INDC(NDS)-0833, 2021). A site's number counts its element's sites in the structure's order."], "caution": "Some of these results are doubtful; see the notes after them.", "values": {"sites": {"Nb1": {"Vzz_1e21_V_per_m2": -5.07, "asymmetry": 0.0, "Vzz_axis": "along c (towards a neighbouring Nb)", "isotope": "93Nb", "quadrupole_coupling_size_MHz": 39.2, "highest_NQR_line_MHz": 6.54}, "Nb2": {"Vzz_1e21_V_per_m2": 4.76, "asymmetry": 0.64, "Vzz_axis": "along c", "isotope": "93Nb", "quadrupole_coupling_size_MHz": 36.8, "highest_NQR_line_MHz": 5.93}, "Ge": {"Vzz_1e21_V_per_m2": 11.0, "asymmetry": 0.79, "isotope": "73Ge", "quadrupole_coupling_size_MHz": 52.3, "highest_NQR_line_MHz": 8.26}, "C": {"Vzz_1e21_V_per_m2": -0.43, "asymmetry": 0.0}}}, "structure": {"cell": {"a": 7.615, "c": 5.493}, "sites": [["Nb", "4d", "1/3", "2/3", 0], ["Nb", "6g", 0.2292, 0, 0.25], ["Ge", "6g", 0.5943, 0, 0.25], ["C", "2b", 0, 0, 0]], "relaxed_in": "r²SCAN", "starting_structure": "a calculated one from the Open Quantum Materials Database"}, "ground_state": {"method": "r²SCAN", "program": "dft", "energy_above_hull_meV_per_atom": 0, "magnetic_order": "none"}, "notes_on_the_results": {"notes": ["By Löwdin's projections, Nb1's d orbitals hold 4.42 electrons, and dxy + dx²−y² − (dxz + dyz)/2 − dz² is −0.06, with z along the axis of Vzz; Nb2's d orbitals hold 4.21 electrons, and dxy + dx²−y² − (dxz + dyz)/2 − dz² is +0.10, with z along the axis of Vzz. These counts move charge from anions to cations, so they compare only between sites with like neighbours, and to about 0.03 electron. A positive imbalance makes Vzz more positive, but uneven p orbitals, which aren't counted, often outweigh it.", "At Ge and C, a coarser mesh of k-points may change the gradient by up to a quarter, or by 0.04 × 10²¹ V/m² where it is small."]}, "run_times": {"this_property": ["r²SCAN single point with electric field gradients, 2 runs (18 atoms): 8 s (441 k-points) and 9 s (972 k-points) on 16 vCPUs (AMD EPYC).", "r²SCAN single point (18 atoms, 441 k-points): 9 s on 16 vCPUs (AMD EPYC).", "Together these used 6.9 vCPU-minutes."]}}